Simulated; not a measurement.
{"formula": "Co2OF3", "space_group": "Imma", "property": "band gap and magnetic moments under pressure", "method": {"name": "r²SCAN+U (U = 2.3 eV on Co), from cells of slightly less and more volume with the shape and atoms relaxed, at 0 K", "program": "dft", "known_error": "In our tests of r²SCAN on nine mostly stiff crystals without moments, the gap's dE/d ln V was on average 1.0 eV from the measured one and its dE/dP 7 meV per GPa, though a soft crystal's error per GPa can be many times that, and those tests say nothing of a magnet's slopes."}, "notes": ["The remaining notes are on the crystal's structure and ground state.", "In our tests on five chlorides and bromides, the gap in r²SCAN with a U was up to 1.5 eV too narrow. We have tested no fluoride, whose gap may be several eV too narrow.", "r²SCAN+U can choose the wrong magnetic order, or give one to a crystal that really has none."], "structure": {"cell": {"a": 6.226, "b": 6.732, "c": 6.33}, "sites": [["Co", "4c", 0.25, 0.25, 0.25], ["Co", "4e", 0, 0.25, 0.7144], ["O", "4e", 0, 0.25, 0.44], ["F", "4e", 0, 0.25, 0.0268], ["F", "8g", 0.25, 0.5563, 0.25]], "relaxed_in": "r²SCAN+U (U = 2.3 eV on Co)", "starting_structure": "a calculated one from the Materials Project"}, "values": {"gap_slope_with_pressure_meV_per_GPa": -23.5, "gap_slope_with_log_volume_eV": 2.96, "least_direct_gap_slope_with_log_volume_eV": 3.6, "log_moment_slope_with_log_volume": 0.26, "hydrostatic_bulk_modulus_GPa": 126}, "ground_state": {"method": "r²SCAN+U", "program": "dft", "energy_above_hull_meV_per_atom": 60, "band_gap_eV": 1.24, "magnetic_order": "ferrimagnetic", "kind_of_order_is_decided_in_this_method": false}, "notes_on_the_results": {"notes": ["With 2% less and more volume (steps of 0.02 in ln V), and the shape and atoms relaxed, in the same magnetic order, the pressure changes by +2.65 and −2.40 GPa, which is a bulk modulus of 126 GPa. Each 1% of volume changes a by 0.22%, b by 0.49% and c by 0.30%.", "The r²SCAN+U gap changes by −58 meV when squeezed and by +61 meV when stretched, so dE/d ln V is 2.96 eV and dE/dP is −23.5 meV per GPa.", "The least direct gap changes by −72 meV when squeezed and by +72 meV when stretched, so its dE/d ln V is 3.60 eV and its dE/dP is −28.5 meV per GPa.", "The integral of the spin density's size, which is 1.07 μB per atom, changes by −0.55% when squeezed and by +0.51% when stretched, so d ln m/d ln V is 0.26. The net moment doesn't change."]}, "run_times": {"this_property": ["r²SCAN+U relaxation in a fixed cell, 6 runs (12 atoms, 288 k-points, spin-polarised): from 8 s (2 steps) to 16 s (4 steps) on 16 vCPUs (AMD EPYC), summing to 78 s.", "r²SCAN+U single point with band energies, 3 runs (12 atoms, 288 k-points, spin-polarised): from 8 s to 25 s (both of those: bands at 56 k-points) on 16 vCPUs, summing to 44 s.", "Together these used 33 vCPU-minutes."]}}